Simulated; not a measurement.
{"formula": "La4Ga2N", "space_group": "C2/m", "property": "magnetic moments under pressure", "method": {"name": "r²SCAN, from cells of slightly less and more volume with the shape and atoms relaxed, at 0 K", "program": "dft", "known_error": "In our tests of r²SCAN on three strongly magnetic metals, the net moment's fall with pressure was within 12% of the measured one in two of them, but three times too small in YFe₂, and in 29 crystals whose d ln m/d ln V was 1 or more, another meta-GGA found no magnetic order in half, and typically differed by a factor of two in the rest."}, "caution": "The crystal's structure or ground state is in some doubt; see the notes after the results.", "structure": {"cell": {"a": 13.074, "b": 3.91, "c": 8.958, "beta": 125.59}, "sites": [["La", "4i", 0.0856, 0, 0.343], ["La", "4i", 0.3473, 0, 0.9306], ["Ga", "4i", 0.3859, 0, 0.3391], ["N", "2a", 0, 0, 0]], "relaxed_in": "r²SCAN", "starting_structure": "a calculated one from the Alexandria database"}, "values": {"log_moment_slope_with_log_volume": 1.8, "hydrostatic_bulk_modulus_GPa": 51.5}, "ground_state": {"method": "r²SCAN", "program": "dft", "energy_above_hull_meV_per_atom": 59, "magnetic_order": "antiferromagnetic"}, "notes_on_the_results": {"notes": ["With 2% less and more volume (steps of 0.02 in ln V), and the shape and atoms relaxed, in the same magnetic order, the pressure changes by +1.05 and −1.01 GPa, which is a bulk modulus of 51.5 GPa. Each 1% of volume changes a by 0.51%, b by 0.34% and c by 0.29%, and the angles too.", "The integral of the spin density's size, which is 0.20 μB per atom, changes by −4.05% when squeezed and by +3.16% when stretched, so d ln m/d ln V is 1.80.", "The remaining notes are on the crystal's structure and ground state.", "Only some starts reach its moments, and DFT often gives such a metal moments that the real one lacks, so this one's may not be real."]}, "run_times": {"this_property": ["r²SCAN relaxation in a fixed cell, 9 runs (14 atoms, 252 k-points, spin-polarised): from 86 s (3 steps) to 4.2 min (4 steps) on 16 vCPUs, summing to 28 min."]}}